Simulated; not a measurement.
{"formula": "Ba2TiO4", "space_group": "P2_1/c", "property": "relaxed structure and ground state", "method": {"name": "PBE", "program": "dft", "in_general": "The crystal is relaxed with density functional theory in a plane-wave PAW code, using PBE, a GGA functional, with spin. DFT starts from a learned potential's guess (PET-MAD or PET-OMat) where that lies near the starting structure, and from the starting structure too where the guess goes far. A few collinear magnetic orders are tried wherever a moment survives, and the relaxation keeps the starting symmetry unless such an order lowers it. All this is at 0 K, for perfectly ordered crystals, without zero-point energy, spin–orbit coupling, a Hubbard U or long-range dispersion forces."}, "structure": {"cell": {"a": 6.211, "b": 7.728, "c": 11.959, "beta": 117.46}, "sites": [["Ba", "4e", 0.0247, -0.004, 0.3001], ["Ba", "4e", 0.3047, 0.162, 0.0726], ["Ti", "4e", 0.3452, 0.7194, 0.0838], ["O", "4e", 0.1424, 0.6765, 0.6371], ["O", "4e", 0.2679, 0.6802, 0.4304], ["O", "4e", 0.2755, 0.0084, 0.562], ["O", "4e", 0.3322, 0.2462, 0.8072]], "relaxed_in": "PBE", "starting_structure": "a measured one from the Crystallography Open Database", "before_relaxation": {"space_group": "P2_1/c", "cell": {"a": 6.096, "b": 7.681, "c": 11.902, "beta": 117.77}, "sites": [["Ba", "4e", 0.0285, 0.0002, 0.3006], ["Ba", "4e", 0.31, 0.1588, 0.0754], ["Ti", "4e", 0.3413, 0.7202, 0.0824], ["O", "4e", 0.1445, 0.6757, 0.6396], ["O", "4e", 0.2505, 0.6801, 0.4267], ["O", "4e", 0.2872, 0.0066, 0.569], ["O", "4e", 0.3333, 0.2366, 0.8143]]}}, "values": {"volume_Å3_per_atom": 18.19, "density_g_per_cm3": 5.04, "formation_energy_eV_per_atom": -3.03, "band_gap_eV": 4.25, "least_direct_gap_eV": 4.34, "magnetic_order": "none"}, "measured": ["Measured at an unlisted temperature: a = 6.096 Å, b = 7.681 Å, c = 11.902 Å and β = 117.77° (Wu and Brown, Acta Crystallographica B 29, 2009, 1973; COD 2107242). The relaxed volume is 3.3% larger. In the measured cell, the relaxed fractional coordinates put every atom within 0.11 Å of its measured place."], "notes_on_the_results": {"notes": ["Relaxed Ba₂TiO₄: space group P2_1/c, 28 atoms in the primitive cell, 18.19 Å³ per atom, 5.04 g/cm³", "Neighbours: Ba1 has 8 O at 2.73 to 3.01 Å. Ba2 has 7 O at 2.55 to 3.32 Å [1 more O at 3.54 Å]. Ti has 4 O (1 at 1.80 and 3 at 1.84 Å) [TiO₄ tetrahedron, angles 105 to 113°]. O1 and O2 have 1 Ti at 1.84 Å and 4 Ba at 2.67 to 3.10 Å. O3 has 1 Ti at 1.80 Å and 3 Ba (1 at 2.55, 1 at 2.78 and 1 at 3.01 Å). O4 has 1 Ti at 1.84 Å and 4 Ba (2 at 2.73, 1 at 2.82 and 1 at 3.32 Å). The shortest Ba–Ti distance is 3.43 Å and Ba–Ba 3.92 Å.", "Formation energy: −3.030 eV per atom, from bcc Ba (space group Im-3m), hcp Ti (space group P6_3/mmc) and O₂ molecules.", "Magnetism: no moments survive from a start with parallel spins.", "Band gap (PBE): 4.25 eV, indirect, from the zone-boundary point k = (0.5, 0, 0) to Γ. The least direct gap is 4.34 eV, at Γ. Here k is in the reciprocal axes of the conventional cell."]}, "run_times": {"this_calculation": ["PBE single point (28 atoms, 24 k-points, spin-polarised): 17 s on 4 vCPUs (AMD EPYC).", "PBE single point (28 atoms, 80 k-points): 7 s on 16 vCPUs (AMD EPYC).", "PBE relaxation (28 atoms, 24 k-points, 5 steps): 10 s on 16 vCPUs (AMD EPYC).", "PBE single point with band energies, 2 runs (28 atoms, 24 k-points): 11 s (bands at 20 k-points) and 12 s (bands at 74 k-points) on 16 vCPUs (AMD EPYC).", "PBE single point with band energies (28 atoms, 24 k-points, bands at 10 k-points): 11 s on 4 vCPUs (AMD EPYC).", "Together these used 13 vCPU-minutes."]}}